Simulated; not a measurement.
{"formula": "NaPbI3", "space_group": "R3c", "property": "electric field gradients and quadrupole couplings", "method": {"name": "r²SCAN+rVV10", "program": "dft", "known_error": "In our tests on 74 crystals, 83 quadrupole couplings of various elements lay typically 10% from the measured ones, and within 25% four times in five, though small ones can be far off."}, "notes": ["The gradients are for atoms at rest. Vzz is the tensor's principal value of largest size. A coupling is the size of eQVzz/h, for the isotope's tabulated quadrupole moment Q (Stone, IAEA, INDC(NDS)-0833, 2021).", "Spin–orbit coupling is left out, which can move the gradients at and beside Pb and I. In our tests it moved some heavy elements' by next to nothing, and Bi's in Bi₂Se₃ by over half.", "We haven't compared a gradient at Pb with measurement, so the known error doesn't cover it.", "The remaining notes are on the crystal's structure and ground state.", "Without spin–orbit coupling, the gap in r²SCAN+rVV10 of a halide of Tl or Pb is typically about 10% too narrow.", "With spin–orbit coupling a gap in r²SCAN+rVV10 is usually too narrow, so it needn't be nearer the real one than the gap without."], "structure": {"cell": {"a": 7.953, "c": 21.935}, "sites": [["Na", "6a", 0, 0, 0], ["Pb", "6a", 0, 0, 0.1858], ["I", "18b", 0.0096, 0.3203, 0.0918]], "relaxed_in": "r²SCAN+rVV10", "starting_structure": "a calculated one, made by putting other elements into a structure from the Materials Project or the Crystallography Open Database and relaxing it with the learned potential PET-OMat"}, "values": {"sites": {"Na": {"Vzz_1e21_V_per_m2": 0.037, "asymmetry": 0.0, "isotope": "23Na", "quadrupole_coupling_size_MHz": 0.093, "highest_NQR_line_MHz": 0.046}, "Pb": {"Vzz_1e21_V_per_m2": 0.89, "asymmetry": 0.0}, "I": {"Vzz_1e21_V_per_m2": 24.0, "asymmetry": 0.48, "Vzz_axis": "at 71° to its shortest bond (to Na)", "isotope": "127I", "quadrupole_coupling_size_MHz": 399, "highest_NQR_line_MHz": 115}}}, "ground_state": {"method": "r²SCAN+rVV10", "program": "dft", "energy_above_hull_meV_per_atom": 29, "magnetic_order": "none"}, "notes_on_the_results": {"notes": ["By Löwdin's projections, I's p orbital along the axis of Vzz holds 1.66 electrons, and the two across it 1.89 each on average. These counts move charge from anions to cations, so they compare only between sites with like neighbours, and to about 0.03 electron. In our tests such counts followed large changes of a gradient, but not always those of about 10%."]}, "run_times": {"this_property": ["r²SCAN+rVV10 single point with electric field gradients (10 atoms, 100 k-points): 56 s on 4 vCPUs (Intel Xeon).", "r²SCAN+rVV10 single point (10 atoms, 100 k-points): 64 s on 4 vCPUs (Intel Xeon).", "Together these used 8.0 vCPU-minutes."]}}